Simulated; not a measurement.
{"formula": "Rb6U2Mo4O21", "space_group": "P-1", "property": "spin–orbit splittings at the band edges", "method": {"name": "r²SCAN with spin–orbit coupling", "program": "dft", "known_error": "In our tests on 11 semiconductors with no atom heavier than tellurium, r²SCAN's split-off energies were typically 5% under the measured ones (in Carrier and Wei, arXiv:cond-mat/0403409), while its gaps are usually too narrow, and its spin splittings have had only one test against measurement (Sakano et al., arXiv:1205.3005)."}, "notes": ["The bands, and so the gap, were made self-consistent with spin–orbit coupling, with no atom moved.", "The crystal has an inversion, which with time reversal keeps every level twofold, so no band's spins are split.", "Coordinates of k are in the reciprocal axes of the conventional cell.", "The remaining notes are on the crystal's structure and ground state.", "Where empty 5f levels set the gap, that in r²SCAN can be far narrower than a hybrid functional's, and we haven't tested it against measurement.", "With spin–orbit coupling a gap in r²SCAN is usually too narrow, so it needn't be nearer the real one than the gap without."], "caution": "The crystal's structure or ground state is in some doubt; see the notes after the results.", "structure": {"cell": {"a": 10.151, "b": 10.174, "c": 13.246, "alpha": 76.83, "beta": 76.2, "gamma": 65.18}, "sites": [["Rb", "2i", 0.0329, 0.281, 0.4305], ["Rb", "2i", 0.1143, 0.333, 0.7764], ["Rb", "2i", 0.1997, 0.9454, 0.9403], ["Rb", "2i", 0.3023, 0.5475, 0.0638], ["Rb", "2i", 0.4147, 0.1353, 0.2199], ["Rb", "2i", 0.4465, 0.725, 0.4308], ["U", "2i", 0.0875, 0.9435, 0.2685], ["U", "2i", 0.2963, 0.6629, 0.7317], ["Mo", "2i", 0.0506, 0.2883, 0.0927], ["Mo", "2i", 0.2605, 0.5, 0.3765], ["Mo", "2i", 0.309, 0.0442, 0.5954], ["Mo", "2i", 0.4777, 0.2361, 0.8631], ["O", "2i", 0.0144, 0.7529, 0.0029], ["O", "2i", 0.081, 0.8696, 0.157], ["O", "2i", 0.0937, 0.5993, 0.8177], ["O", "2i", 0.1087, 0.9998, 0.3816], ["O", "2i", 0.1135, 0.1207, 0.6314], ["O", "2i", 0.1085, 0.8643, 0.7659], ["O", "2i", 0.1588, 0.3862, 0.0295], ["O", "2i", 0.171, 0.1227, 0.1605], ["O", "2i", 0.1796, 0.6951, 0.3612], ["O", "2i", 0.1896, 0.4322, 0.5007], ["O", "2i", 0.2142, 0.4379, 0.2813], ["O", "2i", 0.247, 0.6503, 0.6121], ["O", "2i", 0.3519, 0.0879, 0.4596], ["O", "2i", 0.354, 0.8482, 0.2214], ["O", "2i", 0.3681, 0.6659, 0.8454], ["O", "2i", 0.3735, 0.85, 0.6343], ["O", "2i", 0.377, 0.1201, 0.667], ["O", "2i", 0.3761, 0.401, 0.7851], ["O", "2i", 0.3824, 0.1198, 0.8988], ["O", "2i", 0.4551, 0.4463, 0.3632], ["O", "2i", 0.4819, 0.7274, 0.0268]], "relaxed_in": "r²SCAN", "starting_structure": "a calculated one from the Materials Project"}, "values": {"r²SCAN_gap_without_the_coupling_eV": 2.59, "r²SCAN_gap_with_the_coupling_eV": 2.17, "valence_top_at": "near k = (0.33, −0.33, 0.33)", "conduction_bottom_at": "Γ", "valence_spin_splitting_meV": 0, "valence_spin_splitting_coefficient_α_eV_Å": 0, "conduction_spin_splitting_meV": 0, "conduction_spin_splitting_coefficient_α_eV_Å": 0}, "ground_state": {"method": "r²SCAN", "program": "dft", "energy_above_hull_meV_per_atom": 0, "magnetic_order": "none"}, "notes_on_the_results": {"notes": ["Without the coupling, the valence edge at the zone-boundary point k = (0.5, 0.5, 0.5) has three levels within 142 meV. With it, the second pair of levels there lies 33 meV lower than the first, and the third 308 meV lower. The closest fit to one threefold level has a split-off energy of 267 meV. That doesn't count as a value, since without the coupling another level lies only 15 meV beyond them, and may be among those pairs.", "Without the coupling, the conduction edge isn't a threefold level that lies clear of the other bands, so it gets no split-off energy.", "The remaining notes are on the crystal's structure and ground state.", "The ground state's band edges weren't searched for again with spin–orbit coupling, so its gap with that may be too wide."]}, "run_times": {"this_property": ["r²SCAN+SOC single point with band energies (66 atoms, 12 k-points, with a search for the band edges over many further k-points): 3.6 min on 16 vCPUs (Intel Xeon)."]}}